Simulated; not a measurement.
{"formula": "YVRu2", "space_group": "P4/mmm", "property": "Bader charges", "method": {"name": "r²SCAN, with Bader's analysis of the density", "program": "our DFT code", "known_error": "In our tests on over 100 crystals, our DFT code's and VASP's mean charges of an element differed by 0.01 e in the median, and by about 0.3 e at most, in perchlorates, where our DFT code's match a calculation with all the electrons."}, "notes": ["A Bader charge is not an oxidation state: in a salt it's usually smaller, and in an alloy it also counts how the atoms share the space.", "Our own script averages the atoms' charges, and gives any maximum of the density on a bond between two like atoms of a non-metal or metalloid to those atoms.", "Electrons between the atoms, as in an electride, count as an atom's unless the density has a maximum there."], "caution": "The crystal's structure or ground state is in some doubt; see the notes after the results.", "structure": {"cell": {"a": 3.105, "c": 6.78}, "sites": [["Y", "1a", 0, 0, 0], ["V", "1b", 0, 0, 0.5], ["Ru", "2h", 0.5, 0.5, 0.2949]], "relaxed_in": "r²SCAN", "starting_structure": "a calculated one from the Alexandria database"}, "values": {"mean_charges_e": {"Y": 1.45, "V": 1.14, "Ru": -1.29}, "mean_basin_volumes_Å3": {"Y": 14.1, "V": 9.7, "Ru": 20.8}}, "ground_state": {"method": "r²SCAN", "program": "our DFT code", "energy_above_hull_meV_per_atom": 84, "magnetic_order": "ferromagnetic", "kind_of_order_is_decided_in_this_method": false}, "notes_on_the_results": {"notes": ["The remaining notes are on the crystal's structure and ground state.", "The magnetic order is undecided, since the lowest states are too close to rank with confidence. DFT often gives a metal weak moments that the real one lacks, so this one's may not be real."]}, "run_times": {"this_property": ["Our DFT code, r²SCAN single point with Bader charges (4 atoms, 3,150 k-points, spin-polarised): 88 s on 4 vCPUs (Intel Xeon)."]}}